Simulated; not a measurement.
{"material": "amorphous Si₉₁O₉ at 2.335 g/cm³", "nominal_atomic_percent": {"O": 9.0, "Si": 91.0}, "how_its_cells_were_made": "Learned potentials (NEPs) cooled 6 melts of about 100 atoms (starting temperature 2100 to 2700 K) at 3.7 to 19 K/ps, at the stated density. Of several coolings of each, the amorphous one of lowest energy was annealed by the learned potential PET-MAD. The amorphous ones were 3 from NEP89 and 3 from the NEP fitted to PBEsol. VASP, in r²SCAN+rVV10 without spin, then relaxed each glass's atoms at 0 K. Springs hindered gas molecules from forming while it was hot. The density is an input. So fast a quench leaves far more dangling bonds than a real film has, and the composition may really crystallise or unmix.", "cell": "Number 2 of 6. One cell's values scatter about the glass's.", "atoms_in_the_cell": {"O": 9, "Si": 91}, "structure": {"method": "A learned potential's quench, last relaxed in r²SCAN+rVV10 by our DFT code.", "cubic_cell_side_angstrom": 12.429, "positions_angstrom": {"O": [[4.04, 11.51, 8.44], [6.53, 7.99, 8.86], [8.61, 11.04, 5.81], [6.13, 0.67, 8.33], [5.3, 11.82, 6.13], [8.74, 9.34, 8.52], [7.23, 8.55, 6.4], [2.25, 10.15, 4.98], [6.45, 10.48, 8.06]], "Si": [[2.43, 11.05, 11.21], [8.84, 11.11, 11.46], [0.78, 5.2, 0.72], [5.46, 10.87, 4.75], [9.02, 8.15, 11.81], [9.38, 2.07, 3.68], [11.8, 2.07, 1.67], [0.15, 2.52, 9.82], [2.77, 1.93, 0.04], [0.61, 3.8, 2.69], [7.35, 4.82, 3.07], [9.44, 4.91, 8.28], [0.41, 11.63, 12.21], [1.02, 0.65, 5.13], [9.09, 5.43, 1.67], [11.28, 12.24, 2.44], [3.59, 8.49, 7.15], [7.39, 8.98, 1.01], [8.34, 5.88, 11.88], [4.17, 5.06, 10.81], [3.89, 3.03, 5.33], [7.48, 11.39, 0.91], [1.44, 5.33, 8.02], [4.54, 6.74, 2.15], [0.24, 6.15, 9.77], [1.88, 9.29, 1.8], [0.56, 1.58, 12.17], [4.59, 12.31, 3.15], [2.77, 2.99, 3.21], [1.02, 11.5, 2.08], [10.79, 6.95, 8.64], [11.71, 7.92, 6.66], [3.4, 4.29, 8.78], [9.4, 1.11, 7.98], [3.71, 9.99, 0.46], [2.05, 2.19, 6.55], [4.11, 4.4, 1.89], [7.1, 4.13, 8.55], [1.41, 11.02, 6.14], [0.73, 7.68, 0.44], [2.4, 0.65, 3.16], [5.83, 6.3, 4.03], [8.12, 0.17, 2.93], [10.13, 7.37, 2.7], [6.63, 2.68, 12.11], [5.5, 11.73, 7.73], [5.18, 8.14, 0.32], [1.41, 9.71, 9.65], [2.12, 6.3, 4.84], [7.27, 9.1, 7.93], [5.17, 5.23, 7.6], [11.8, 0.23, 10.22], [6.25, 2.42, 5.53], [1.58, 7.32, 6.83], [11.67, 10.4, 9.26], [5.02, 7.35, 8.64], [4.93, 1.07, 11.88], [10.68, 10.83, 0.54], [10.91, 3.01, 7.98], [9.75, 3.09, 1.54], [9.53, 0.64, 10.4], [9.81, 8.83, 9.68], [5.15, 11.75, 0.98], [10.92, 6.6, 4.8], [8.21, 8.62, 3.28], [6.48, 4.63, 10.85], [3.71, 9.29, 4.96], [2.91, 7.87, 3.32], [0.32, 3.78, 6.63], [3.3, 0.64, 10.35], [9.69, 4.4, 10.74], [6.12, 3.24, 1.89], [8.94, 2.42, 11.81], [0.17, 4.99, 4.62], [2.82, 4.24, 0.01], [2.34, 2.18, 8.88], [7.11, 1.85, 7.67], [12.0, 4.47, 11.22], [10.95, 8.46, 0.76], [4.22, 5.31, 5.42], [1.7, 7.71, 10.74], [6.22, 1.45, 3.41], [2.79, 10.48, 7.96], [4.05, 7.33, 10.79], [11.69, 10.28, 6.9], [9.02, 5.68, 5.91], [7.49, 7.42, 5.2], [11.06, 0.66, 4.62], [7.85, 10.76, 4.35], [9.98, 11.82, 6.32], [8.14, 3.71, 4.91]]}}, "density": {"method": "It's an input.", "g_per_cm3": 2.33}, "pressure": {"method": "The static pressure at that density, in r²SCAN+rVV10 by our DFT code.", "known_error": "It was within 1.5 GPa of VASP's in 19 films. It depends on the quench, and isn't a prediction of a deposited film's stress.", "gpa": 0.0}, "thermal_conductivity": {"method": "Calculated by the harmonic theory of Allen and Feldman, in r²SCAN+rVV10 without spin, by our plane-wave PAW DFT code. That relaxed the cell's atoms again at its volume, to 0.003 eV/Å, and found its force constants by perturbation theory, at 500 eV and the k-point (¼, ¼, ¼). They were interpolated to 4×4×4 wavevectors. The long-ranged forces of the Born charges are left out in this cell, where the filled and empty levels at that k-point, which may be a defect's, lie within 0.5 eV, and the levels there are smeared by 0.05 eV. A mode's diffusivity sums its couplings to the others by the heat flux, and we gave that sum's delta function a Gaussian's standard deviation of 1.1 meV, which is four spacings of the lower half of the modes. The modes have Bose–Einstein statistics, and the structure is frozen at every temperature. Anharmonicity, the long free paths of sound waves, any electrons' heat and a film's interfaces are left out.", "known_error": "It failed its check, and can read far too low. For 17 films of silicon nitride, silicon and carbon at room temperature, it gave a median 0.7 of the measured value, and 0.4 to 1.0 for eight in ten. It told them apart no better than one constant does. Hydrogenated silicon came out at a third of the measured value, and a bulk diamond-like carbon at under a tenth. Three carbon films read 0.8 to 1.5 at room temperature, and 0.4 to 0.9 at 100 K.", "cautions": ["Some of these results are doubtful; see the notes after them."], "at_300_k_w_per_m_k": 0.749, "along_x_y_and_z_at_300_k_w_per_m_k": [0.776, 0.775, 0.695], "by_temperature_w_per_m_k": {"100 K": 0.447, "150 K": 0.59, "200 K": 0.671, "250 K": 0.719, "300 K": 0.749, "400 K": 0.781, "500 K": 0.797, "600 K": 0.806}, "notes_on_the_results": {"cautions": ["In this cell, halving or doubling the Gaussian changes the value at 100 K by 13%."]}}, "run_times": ["r²SCAN+rVV10 relaxation, perturbation theory and Allen–Feldman sums in our DFT code (100 atoms): 1,443 s on 16 vCPUs (AMD EPYC)."]}